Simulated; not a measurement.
{"step": "Al(CH3)2F* → Al(CH3)F* + CH3*", "face": "NiAl(100)", "about": "Part of a network of reactions for the thermal atomic layer deposition of NiAl on itself. The slab was cut from the crystal at rev-vdW-DF2's lattice (a = 2.881 Å), and is 8.6 Å thick, with its lowest 57% of atoms held and Al outermost. In rev-vdW-DF2 its surface energy is 26% above that of the lowest face that was tried, (110), at chemical potentials midway between those of the film's equilibria with its two neighbouring solids. In rev-vdW-DF2's tests of this slab with Cl, CO and an adatom, a finer k-mesh than the energies' moved an energy of adsorption by up to 0.02 eV (1.4%), a wider cell (where the site was the same) by 0.007 eV (0.4%), and more held layers by 0.03 eV (1.9%), where the percentages are of those energies' mean size.", "method": "Plane-wave PAW DFT in our DFT code. rev-vdW-DF2 made the structures and vibrations, from starts that learned potentials proposed, and r²SCAN+rVV10, optB88-vdW and RPBE are single points on those structures. optB88-vdW is close kin to rev-vdW-DF2, so their agreement shows little, and RPBE has no dispersion, so it binds large fragments too weakly. A star marks what is adsorbed. Each fragment is alone in its cell on a clean face, where a film that grows is crowded and rough. Energies are electronic, with no zero-point energy unless they say so. The slab is Al48Ni36, with its lowest 48 atoms held, in a cell of 1.00 nm² by 27.5 Å, with a dipole correction. Its k-mesh is 2×2 shifted for structures and 3×3 shifted for energies, which are extrapolated from a Gaussian smearing of 0.2 eV. Each energy had a search for lower electronic states. rev-vdW-DF2's also tested for a magnet, and the other methods have spin only where it found one. Wavenumbers are with the slab held still, so by the reduced mass the stretch of a bond to one of its atoms is too low, by up to about half where that atom is much the lighter. Reactants and products are each at their lowest found, and apart, from runs that aren't among those timed here. Free molecules and solids were relaxed in rev-vdW-DF2 too, in cells and meshes of their own, and each method has one cutoff for them and the slab. Atoms count as bonded within 1.22 times the sum of their covalent radii plus 0.1 Å, and hollows of different stacking aren't told apart.", "search": "The learned potential PET-MAD began 18 scans and 40 guesses with the bonds half made, and refined the lowest, which it also tried at 24 other places. Another learned potential climbed from 32 copies of the lowest tops. DFT tried 2 of the lowest paths, and a lower one may exist. Moves between sites and conformers are taken to be faster than the step. One calculator jumped between all these structures, which is the likely cause of any warning on its trajectory's energy.", "known_errors": ["Against 15 barriers of small molecules on Ru, Rh, Ir and NiAl, derived from measurements (three are those of functionals that match molecular beams, one of them RPBE), the mean absolute error was 0.41 eV (46% of the mean size) in rev-vdW-DF2, 0.50 (55%) in r²SCAN+rVV10, 0.35 (39%) in optB88-vdW and 0.16 (18%) in RPBE. On average rev-vdW-DF2 put the 7 from the gas 0.56 eV (77%) too low, the 5 splittings on the surface 0.29 eV (31%) too low and the 3 recombinations 0.28 eV (22%) too high. In rev-vdW-DF2, 29 differences between them of over 0.2 eV (0.87 on average) were 58% off, and 86% had the right sign. So rev-vdW-DF2 missed our pass mark (0.2 eV and 25%, with differences under 50% off and 85% right in sign). RPBE met it. Trends between faces are barely tested. No measured case had a halogen, a precursor or a large ligand, or was on Mo or a silicide.", "In all 26 whole reactions that were checked against tabulated enthalpies (of metal halides, carbonyls and RuO₄), all four methods put the way from the gaseous precursor to the film too far uphill, by a mean 1.6 to 1.9 eV a molecule (47% to 57% of the mean size). Their spread doesn't show this error, and how it's shared among the steps is unknown.", "A random 162 steps were searched again on PET-MAD alone, about three times as hard and from another seed. In rev-vdW-DF2 its top was over 0.1 eV lower (about 14% of a typical barrier) in 24, and that much higher in 11. Only 10 of the lower ones were converged saddles that lead to the products, and those were at most 0.5 eV lower.", "As a test of the program alone, VASP made r²SCAN+rVV10 single points on the same structures for 1099 steps of smaller fragments without spin. Its barriers differed from our DFT code's by a mean 0.004 eV (0.6% of their mean size), and by at most 0.03."], "outcome": "On the lowest proposed path DFT found no saddle, and its start relaxed straight to the products. The top is no stationary point: DFT relaxed it with its reacting coordinates held where PET-MAD's path was highest, and with springs on any other bond within the adsorbate that was about to part.", "top_above_the_reactants_eV": {"rev-vdW-DF2": -0.01, "r²SCAN+rVV10": 0.04, "optB88-vdW": -0.02, "RPBE": -0.02, "range": "0.06 eV, of values near zero (0.06 eV without RPBE)"}, "top_above_the_free_molecule_eV": {"rev-vdW-DF2": -1.98, "r²SCAN+rVV10": -2.23, "optB88-vdW": -2.02, "RPBE": -1.18, "range": "1.05 eV, 57% of their mean size (0.25 eV without RPBE)", "signs": "agree"}, "reaction_energy_eV": {"rev-vdW-DF2": -0.49, "r²SCAN+rVV10": -0.43, "optB88-vdW": -0.53, "RPBE": -0.64, "range": "0.21 eV, 40% of their mean size (0.10 eV without RPBE)", "signs": "agree"}, "rates": {"about": "By transition-state theory, at kT/h over the highest in free energy of the top and the two sides, with no tunnelling, diffusion or count of equivalent paths. Where two fragments meet, a constant is per site, and is to be multiplied by both coverages. The adsorbate's atoms vibrate harmonically on a rigid slab, with imaginary modes and those under 50 cm⁻¹ raised to that, which understates the entropy of what is loosely bound.", "°C": [200, 300, 400], "forward": {"rev-vdW-DF2_zero_point_change_to_the_top_eV": -0.01, "rev-vdW-DF2_prefactor_over_the_top_at_300_°C_per_s": "6.0e+12", "log10_rate_constant_per_s": {"rev-vdW-DF2": [12.9, 12.9, 12.9], "r²SCAN+rVV10": [12.4, 12.5, 12.5], "optB88-vdW": [13.0, 13.0, 13.0], "RPBE": [13.0, 13.0, 13.0], "range": [0.6, 0.5, 0.5], "range_without_RPBE": [0.6, 0.5, 0.5]}}, "backward": {"rev-vdW-DF2_zero_point_change_to_the_top_eV": 0.0, "rev-vdW-DF2_prefactor_over_the_top_at_300_°C_per_s": "6.2e+11", "log10_rate_constant_per_s": {"rev-vdW-DF2": [6.7, 7.6, 8.2], "r²SCAN+rVV10": [6.8, 7.7, 8.3], "optB88-vdW": [6.3, 7.3, 8.0], "RPBE": [5.2, 6.3, 7.1], "range": [1.6, 1.4, 1.2], "range_without_RPBE": [0.5, 0.4, 0.3]}}, "from_the_gas": {"about": "Of an ideal gas that is trapped at every collision, and then either leaves or takes this step, on 15 sites a nm².", "collisions_per_site_and_s_at_10_Pa": [9300.0, 8400.0, 7800.0], "log10_chance_per_collision": {"rev-vdW-DF2": [0.0, 0.0, 0.0], "r²SCAN+rVV10": [0.0, 0.0, 0.0], "optB88-vdW": [0.0, 0.0, 0.0], "RPBE": [0.0, 0.0, 0.0], "range": [0.0, 0.0, 0.0], "range_without_RPBE": [0.0, 0.0, 0.0]}}}, "in_rev-vdW-DF2": {"apart": {"Al(CH3)2F*": "Al to 4 Al; C to 1 Al; F to 1 Al", "Al(CH3)F*": "Al to 4 Al; F to 1 Al", "CH3*": "C to 1 Al"}, "along_the_path": {"top": {"eV_against_the_top_on_the_structures_mesh": 0.0, "parting_Al1–C6_Å": 2.51, "bonded": "Al to 4 Al; C to 1 Al; F to 1 Al"}, "after": {"eV_against_the_top_on_the_structures_mesh": -0.09, "parting_Al1–C6_Å": 3.19, "bonded": "Al to 3 Al; C to 1 Al; F to 1 Al"}}, "at_the_top": {"bonds_to_the_slab_Å": {"Al1–Al(s)": [2.7, 2.75, 3.03, 3.09], "C6–Al(s)": [2.07], "F10–Al(s)": [1.83]}, "own_bonds_Å": {"Al1–C2": 1.96, "Al1–C6": 2.51, "Al1–F10": 1.91}, "bader_charge_e": -1.1, "bader_charges_e": {"Al1": 1.37, "C2": -0.71, "C6": -0.8, "F10": -0.97}, "work_function_eV": {"clean": 4.22, "with_it": 4.22}, "largest_move_of_a_slab_atom_Å": 0.17, "wavenumbers_cm-1": "67i 44 69 89 117 121 135 177 209 241 362 396 409 555 625 631 655 661 1173 1205 1371 1395 1404 1407 2877 2933 2937 3001 3012 3014", "structure_Å": "Al1 0.00 0.00 2.08; C2 -0.16 -0.41 3.99; H3 0.77 -0.16 4.53; H4 -0.36 -1.48 4.13; H5 -0.98 0.15 4.46; C6 -0.35 2.48 2.21; H7 -1.39 2.47 2.58; H8 0.29 2.01 2.98; H9 0.00 3.53 2.25; F10 1.80 0.55 1.80; Al(s) -0.29 2.32 0.15; Al(s) 2.20 0.70 0.02; Al(s) -1.80 -0.13 0.07; Al(s) 0.52 -1.74 0.01"}}, "notes": ["No barrier was sought between the gas and its adsorbed state."], "run_times": ["a search for a fragment's poses with the learned potential PET-MAD (94 atoms): 796 s on 16 vCPUs (AMD EPYC).", "a search for a step's saddles with the learned potential PET-MAD (94 atoms): 862 s on 16 vCPUs (AMD EPYC).", "rev-vdW-DF2 search for a saddle and its ends in our DFT code, with the learned potential PET-MAD choosing the steps (94 atoms): 433 s on 16 vCPUs (AMD EPYC).", "rev-vdW-DF2 relaxation of a slab in our DFT code (84 atoms): 53 s on 16 vCPUs (Intel Xeon).", "rev-vdW-DF2 single point on a slab in our DFT code, with a search for lower electronic states, 3 runs (84 to 94 atoms): 37 to 268 s each on 16 vCPUs (AMD EPYC, Intel Xeon).", "r²SCAN+rVV10 single point on a slab in our DFT code, with a search for lower electronic states, 2 runs (84 to 94 atoms): 130 to 423 s each on 16 vCPUs (AMD EPYC, Intel Xeon).", "optB88-vdW single point on a slab in our DFT code, with a search for lower electronic states, 2 runs (84 to 94 atoms): 73 to 110 s each on 16 vCPUs (Intel Xeon).", "RPBE single point on a slab in our DFT code, with a search for lower electronic states, 2 runs (84 to 94 atoms): 44 s each on 16 vCPUs (AMD EPYC, Intel Xeon).", "searches for saddles and their ends with a learned potential, and not DFT (94 atoms): 26 s on one shared H100.", "rev-vdW-DF2 force constants of an adsorbate by finite differences in our DFT code, 2 runs (94 atoms): 358 to 754 s each on 16 vCPUs (AMD EPYC, Intel Xeon)."]}